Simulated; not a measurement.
{"formula": "NaLu(SeO4)2", "space_group": "C2/m", "property": "Bader charges", "method": {"name": "r²SCAN, with Bader's analysis of the density", "program": "our DFT code", "known_error": "In our tests on over 100 crystals, our DFT code's and VASP's mean charges of an element differed by 0.01 e in the median, and by about 0.3 e at most, in perchlorates, where our DFT code's match a calculation with all the electrons."}, "notes": ["Sites are numbered by element in the order of the structure's list, and are given only where an element's atoms differ by 0.05 e or more.", "A Bader charge is not an oxidation state: in a salt it's usually smaller, and in an alloy it also counts how the atoms share the space.", "Our own script averages the atoms' charges, and gives any maximum of the density on a bond between two like atoms of a non-metal or metalloid to those atoms.", "The remaining notes are on the crystal's structure and ground state.", "The gap in r²SCAN is typically 20 to 30% too narrow, by our tests."], "values": {"mean_charges_e": {"Na": 0.91, "Lu": 2.32, "Se": 3.02, "O": -1.16}, "charges_of_unlike_sites_e": {"O1": -1.18, "O2": -1.08, "O3": -1.19}, "mean_basin_volumes_Å3": {"Na": 9.0, "Lu": 12.0, "Se": 8.4, "O": 17.3}}, "structure": {"cell": {"a": 8.664, "b": 5.669, "c": 7.295, "beta": 90.82}, "sites": [["Na", "2a", 0, 0, 0], ["Lu", "2c", 0, 0, 0.5], ["Se", "4i", 0.3568, 0, 0.2563], ["O", "4i", 0.2445, 0, 0.4368], ["O", "4i", 0.2664, 0, 0.0628], ["O", "8j", 0.0313, 0.263, 0.7238]], "relaxed_in": "r²SCAN", "starting_structure": "a calculated one, made by putting other elements into a structure from the Materials Project or the Crystallography Open Database and relaxing it with the learned potential PET-OMat"}, "ground_state": {"method": "r²SCAN", "program": "our DFT code", "energy_above_hull_meV_per_atom": 9, "magnetic_order": "none"}, "notes_on_the_results": {"notes": ["The remaining notes are on the crystal's structure and ground state.", "The crystal lies 9 meV per atom above another structure of this formula, one built by analogy with a form of NaTmS₂O₈, in space group P2_1/m."]}, "run_times": {"this_property": ["Our DFT code, r²SCAN single point with Bader charges (12 atoms, 245 k-points): 50 s on 4 vCPUs (Intel Xeon)."]}}